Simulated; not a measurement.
{"material": "amorphous In₇₉Ga₂₁ oxide", "nominal_atomic_percent": {"Ga": 8.4, "In": 31.6, "O": 60.0}, "how_its_cells_were_made": "The learned potential PET-MAD-S 1.6 cooled 6 melts of about 100 atoms (starting temperature 3300 to 4000 K) at 73 to 89 K/ps, with its pressure corrected to DFT's, to 45% of their starting temperature, and then to 300 K in a few ps. VASP, in r²SCAN+rVV10 without spin, then relaxed each glass's atoms and volume at 0 K. Springs kept the hot anions from pairing. So fast a quench leaves more disorder than a real glass has, and the composition may really crystallise or unmix.", "cells": 6, "density": {"method": "The volume that VASP's r²SCAN+rVV10 gave after the learned potential's quench.", "known_error": "It was 4% from the measured density (root mean square) in 45 oxide glasses and dense films.", "g_per_cm3": 6.68}, "thermal_conductivity": {"method": "Calculated by the harmonic theory of Allen and Feldman, in r²SCAN+rVV10 without spin, by our plane-wave PAW DFT code. That relaxed each cell's atoms again at its volume, to 0.003 eV/Å, and found its force constants by perturbation theory, at 500 eV and Γ. They were interpolated to 4×4×4 wavevectors, with the long-ranged forces of the Born charges. A mode's diffusivity sums its couplings to the others by the heat flux, and we gave that sum's delta function a Gaussian's standard deviation of 1 meV, which is four spacings of the lower half of the modes. The modes have Bose–Einstein statistics, and the structure is frozen at every temperature. Anharmonicity, the long free paths of sound waves, any electrons' heat and a film's interfaces are left out.", "known_error": "It usually reads low, and it failed its check on films. For about 55 bulk oxide glasses at room temperature, it gave a median 0.8 of the measured value, and 0.65 to 1.1 for eight in ten. About a quarter of those were measured as diffusivities, which we multiplied by our own heat capacities. For 19 oxide and nitride films the median was 0.8 too, but that range was 0.5 to 1.6, and it predicted the changes between one laboratory's films no better than assuming none. In–Zn and In–Ga–Zn oxides read 0.45 to 0.75, and no oxide of Hf or Zr could be checked. Other temperatures are nearly unchecked, and the cold values can be much lower still, as Si₃N₄'s was at 100 K.", "numerical_tests": "In tests on three to fourteen oxide cells each, other k-points, a higher cutoff or HSE06 moved the value at 300 K by under 2%. Twice the atoms moved Al₂O₃'s by 2%, and SiO₂'s by −1 ± 8%. VASP's force constants, with our own sum, agreed within 3% in two cells.", "cautions": ["Some of these results are doubtful; see the notes after them."], "at_300_k_w_per_m_k": 0.809, "its_standard_error_over_the_cells": 0.007, "by_cell_at_300_k_w_per_m_k": {"1": 0.819, "2": 0.8, "3": 0.837, "4": 0.786, "5": 0.8, "6": 0.809}, "thermal_diffusivity_at_300_k_mm2_per_s": 0.319, "by_temperature_w_per_m_k": {"100 K": 0.456, "150 K": 0.598, "200 K": 0.696, "250 K": 0.763, "300 K": 0.809, "400 K": 0.863, "500 K": 0.892, "600 K": 0.91}, "notes_on_the_results": {"cautions": ["In cell 6, the Bragg reflections are near or over our limit for a glass, so there may be some crystalline order."]}}, "minimum_thermal_conductivity": {"method": "Cahill and Pohl's formula, for comparison, with the speeds of sound from Voigt's averages of VASP's r²SCAN+rVV10 elastic constants. For those a learned potential proposed how the ions follow a strain.", "known_error": "For about 75 oxides and nitrides, the value at 300 K was a median 1.0 times the measured one, and 0.7 to 1.6 for eight in ten. Such cells' Young's moduli average about a fifth under the measured ones, so the speeds are probably a tenth low.", "longitudinal_and_transverse_speeds_km_per_s": [4.93, 2.48], "at_300_k_w_per_m_k": 0.9, "at_high_temperature_w_per_m_k": 1.0}, "thermodynamics": {"method": "Our harmonic sums over the same r²SCAN+rVV10 modes of our DFT code, at constant volume.", "known_error": "They weren't checked against measurements. They leave out anharmonicity, expansion, the glass transition and the configurational entropy.", "heat_capacity_j_per_g_k": {"100 K": 0.17, "150 K": 0.247, "200 K": 0.306, "250 K": 0.349, "300 K": 0.379, "400 K": 0.417, "500 K": 0.438, "600 K": 0.45}, "vibrational_entropy_at_300_k_j_per_k_and_mole_of_atoms": 21.9, "zero_point_energy_mev_per_atom": 62.0}, "vibrations": {"method": "Our sums over the same harmonic r²SCAN+rVV10 modes and Allen–Feldman diffusivities of our DFT code, with the cells pooled. A participation ratio is 1 where all atoms share a mode's energy equally.", "known_error": "They weren't checked against measurements. In four cells of various glasses, VASP's wavenumbers agreed within about 5 cm⁻¹ (root mean square). So small a cell describes the lowest band poorly, and overstates a localised mode's participation ratio.", "columns": ["per cent of the modes", "their mean diffusivity in mm²/s", "per cent of the conductivity at 300 K", "their mean participation ratio at Γ", "per cent of the infrared intensity at Γ, by the Born charges of every cell"], "by_wavenumber_per_cm": {"0 to 50": [2.0, 0.854, 6.7, 0.2, 0.5], "50 to 100": [9.1, 0.481, 17.3, 0.27, 1.3], "100 to 150": [12.1, 0.411, 19.3, 0.31, 2.4], "150 to 200": [9.9, 0.378, 14.1, 0.36, 4.9], "200 to 250": [9.0, 0.279, 9.1, 0.37, 5.6], "250 to 300": [7.1, 0.191, 4.7, 0.33, 8.4], "300 to 350": [6.7, 0.213, 4.6, 0.29, 10.7], "350 to 400": [6.3, 0.252, 4.9, 0.28, 15.7], "400 to 450": [6.8, 0.287, 5.5, 0.28, 16.3], "450 to 500": [6.7, 0.278, 4.9, 0.29, 12.7], "500 to 550": [6.6, 0.248, 4.0, 0.27, 8.1], "550 to 600": [6.1, 0.206, 2.8, 0.23, 4.7], "600 to 650": [4.8, 0.149, 1.4, 0.16, 3.4], "650 to 700": [4.0, 0.089, 0.6, 0.09, 2.8], "700 to 750": [1.8, 0.052, 0.2, 0.06, 1.6], "750 to 800": [0.8, 0.02, 0.0, 0.03, 0.7], "800 to 850": [0.1, 0.001, 0.0, 0.02, 0.0]}}, "dielectric_response": {"method": "Perturbation theory in r²SCAN+rVV10 by our DFT code, on a shifted 2×2×2 mesh, with the ions' part from the harmonic modes at Γ. One soft mode can dominate that part in a cell, so these are medians over every cell.", "known_error": "These weren't themselves checked against measurements. In 356 oxide cells both constants were a median 2% above those of a method in VASP, whose static constant erred by about 25% against measured oxides. That one was 1.6 to 1.8 times too high for five of nine films with much La or Zr, and only 0.4 to 0.6 of the four highest measured constants, those of Nb₂O₅, SrTa₂O₆, LaLuO₃ and a bismuth borate.", "electronic_dielectric_constant": 4.37, "static_dielectric_constant": 18.7, "mean_born_charges_e": {"Ga": 3.01, "In": 3.26, "O": -2.14}}, "run_times": ["r²SCAN+rVV10 relaxation, perturbation theory with a field and Allen–Feldman sums in our DFT code, 6 runs (100 atoms): 582 to 895 s each on 16 vCPUs (AMD EPYC)."]}